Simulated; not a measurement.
{"step": "CH2* → CH* + H*", "covered_by": "Si*, 20 in the cell, or 12.6 a nm²", "face": "MnP-type RhSi(011)", "about": "Part of a network of reactions for the thermal atomic layer deposition of RhSi on itself. The slab was cut from the crystal at rev-vdW-DF2's lattice (a = 5.570, b = 3.107, c = 6.393 Å), and is 7.0 Å thick, with its lowest 50% of atoms held and Si outermost. In rev-vdW-DF2 it had the lowest surface energy of 38 endings of 9 low-index faces that aren't polar, each in its smallest cell, at chemical potentials midway between those of the film's equilibria with its two neighbouring solids. In rev-vdW-DF2's tests of this slab with Cl, CO and an adatom, a finer k-mesh than the energies' moved an energy of adsorption by up to 0.02 eV (1.2%), and more held layers by 0.05 eV (3.8%), where the percentages are of those energies' mean size. The film is taken to be this form of the crystal, though it may grow in another, or be amorphous.", "method": "Plane-wave PAW DFT in our DFT code. rev-vdW-DF2 made the structures and vibrations, from starts that learned potentials proposed, and r²SCAN+rVV10, optB88-vdW and RPBE are single points on those structures. optB88-vdW is close kin to rev-vdW-DF2, so their agreement shows little. RPBE has no dispersion, so it binds large fragments too weakly, to the slab and to each other. A star marks what is adsorbed. Energies are electronic, with no zero-point energy unless they say so. PET-MAD ran with D3 dispersion. The slab is Rh48Si48, with its lowest 48 atoms held, in a cell of 1.58 nm² by 22.5 Å, with a dipole correction. Its k-mesh is 2×2 shifted for structures and 2×2 shifted for energies, which are extrapolated from a Gaussian smearing of 0.2 eV. Each energy had a search for lower electronic states. rev-vdW-DF2's also tested for a magnet, and the other methods have spin only where it found one. In a bond or a structure the slab's atoms are marked (s) and the layer's (l), and z is from the slab's highest atom under the layer alone. Atoms count as bonded within 1.22 times the sum of their covalent radii plus 0.1 Å, and hollows of different stacking aren't told apart. Wavenumbers are with the slab held still, so by the reduced mass the stretch of a bond to one of its atoms is too low, by up to about half where that atom is much the lighter. The layer is held still too, so the stretch of a heavy atom's bond to one of its light atoms can be several times too low. The layer serves as the surface. Its atoms stay near their places in the lowest arrangement found in which all touch the slab, and none of the slab's moves by over about 1.8 Å. Each energy is taken against that layer alone. Whatever the equation names is added to the whole layer. Whether such a layer would form, or last at a process's temperature, isn't tested here. Each reactant and product is at its lowest found, in a cell of its own with the whole layer.", "the_layer_alone_in_rev-vdW-DF2": {"copies_by_their_bonds": {"Si to 2 Rh and 1 Si": 8, "Si to 1 Rh and 1 Si": 7, "Si to 1 Si": 3, "Si to 2 Rh": 1, "Si to 1 Rh and 2 Si": 1}, "contacts_of_bonding_length_between_copies": {"Si–Si": 27}}, "search": "The learned potential PET-MAD began 18 scans and 40 guesses with the bonds half made, and refined the lowest. DFT tried 2 of its lowest paths, and a lower one may exist. Moves between sites are taken to be faster than the step.", "known_errors": ["Against 15 barriers of small molecules on Ru, Rh, Ir and NiAl, derived from measurements (three are those of functionals that match molecular beams, one of them RPBE), the mean absolute error was 0.41 eV (46% of the mean size) in rev-vdW-DF2, 0.50 (55%) in r²SCAN+rVV10, 0.35 (39%) in optB88-vdW and 0.16 (18%) in RPBE. On average rev-vdW-DF2 put the 7 from the gas 0.56 eV (77%) too low, the 5 splittings on the surface 0.29 eV (31%) too low and the 3 recombinations 0.28 eV (22%) too high. In rev-vdW-DF2, 29 differences between them of over 0.2 eV (0.87 on average) were 58% off, and 86% had the right sign. So rev-vdW-DF2 missed our pass mark (0.2 eV and 25%, with differences under 50% off and 85% right in sign). RPBE met it. Trends between faces are barely tested. No measured case had a halogen, a precursor or a large ligand, or was on Mo or a silicide.", "That check is of clean faces. Among spectators only two values were checked, water's binding among O on Ru and CO's barrier to burning among O on Rh (with 0.44 of a layer, against the measured 0.5), and the mean absolute error was 0.18 eV (20% of the mean size) in rev-vdW-DF2, 0.33 (37%) in r²SCAN+rVV10, 0.18 (21%) in optB88-vdW and 0.27 (30%) in RPBE. These are too few for a pass.", "A lower arrangement may exist. A fragment that is no step's reactant has seldom had such a start.", "Of 161 random states and tops on covered faces, a search twice as long from another seed found one lower by over 0.1 eV for 29 (18%), by 1.12 eV at most, and only a higher one for 25. It found one for 1 of the 2 that had none.", "In 14 random cases with no spin in the narrower cells, VASP's r²SCAN+rVV10 gave the saddles' heights over their two ends within 0.008 eV of this program's on average (1.0% of their mean size), and 0.04 eV at worst."], "outcome": "The top is a saddle that was converged on DFT's forces, with a negative curvature along its mode. DFT relaxations from its two sides gave the structures before and after it. Those could stop at 0.05 eV/Å, so either may be a shelf and no true minimum.", "top_above_the_reactants_eV": {"covered": {"rev-vdW-DF2": 1.43, "r²SCAN+rVV10": 1.48, "optB88-vdW": 1.42, "RPBE": 1.6, "range": "0.18 eV, 12% of their mean size (0.06 eV without RPBE)"}, "clean": {"rev-vdW-DF2": 1.33, "r²SCAN+rVV10": 1.4, "optB88-vdW": 1.42, "RPBE": 1.43}}, "top_above_the_products_eV": {"covered": {"rev-vdW-DF2": 1.84, "r²SCAN+rVV10": 2.03, "optB88-vdW": 1.81, "RPBE": 1.92, "range": "0.22 eV, 12% of their mean size (0.22 eV without RPBE)"}, "clean": {"rev-vdW-DF2": 0.56, "r²SCAN+rVV10": 0.66, "optB88-vdW": 0.61, "RPBE": 0.69}}, "reaction_energy_eV": {"covered": {"rev-vdW-DF2": -0.41, "r²SCAN+rVV10": -0.55, "optB88-vdW": -0.4, "RPBE": -0.32, "range": "0.23 eV, 55% of their mean size (0.15 eV without RPBE)", "signs": "agree"}, "clean": {"rev-vdW-DF2": 0.77, "r²SCAN+rVV10": 0.74, "optB88-vdW": 0.81, "RPBE": 0.74}}, "rise_of_the_top_from_the_clean_face_eV": {"rev-vdW-DF2": -0.63, "r²SCAN+rVV10": -0.77, "optB88-vdW": -0.77, "RPBE": -0.58, "range": "0.19 eV, 28% of their mean size (0.14 eV without RPBE)", "signs": "agree"}, "rates": {"about": "By transition-state theory, at kT/h over the highest in free energy of the top and the two sides, with no tunnelling, diffusion or count of equivalent paths. Where two fragments meet, a constant is per site, and is to be multiplied by both coverages. The adsorbate's atoms vibrate harmonically on a rigid slab, with imaginary modes and those under 50 cm⁻¹ raised to that, which understates the entropy of what is loosely bound. They leave out the layer's own vibrations and the entropy of its arrangements.", "°C": [200, 300, 400], "forward": {"rev-vdW-DF2_zero_point_change_to_the_top_eV": -0.17, "rev-vdW-DF2_prefactor_over_the_top_at_300_°C_per_s": "8.5e+12", "log10_rate_constant_per_s": {"rev-vdW-DF2": [-0.5, 1.9, 3.6], "r²SCAN+rVV10": [-1.1, 1.4, 3.2], "optB88-vdW": [-0.4, 2.0, 3.7], "RPBE": [-2.3, 0.4, 2.3], "range": [1.9, 1.6, 1.4], "range_without_RPBE": [0.7, 0.6, 0.5]}}, "backward": {"rev-vdW-DF2_zero_point_change_to_the_top_eV": -0.08, "rev-vdW-DF2_prefactor_over_the_top_at_300_°C_per_s": "1.2e+13", "log10_rate_constant_per_s": {"rev-vdW-DF2": [-5.7, -2.4, 0.0], "r²SCAN+rVV10": [-7.8, -4.1, -1.5], "optB88-vdW": [-5.5, -2.2, 0.1], "RPBE": [-6.6, -3.1, -0.6], "range": [2.3, 1.9, 1.6], "range_without_RPBE": [2.3, 1.9, 1.6]}}}, "in_rev-vdW-DF2": {"apart": {"CH2*": "C to 2 Si", "CH*": "C to 3 Si", "H*": "H to 1 Si"}, "along_the_path": {"before": {"eV_against_the_top_on_the_structures_mesh": -1.28, "parting_C1–H2_Å": 1.1, "bonded": "C to 2 Si"}, "top": {"eV_against_the_top_on_the_structures_mesh": 0.0, "parting_C1–H2_Å": 1.74, "bonded": "C to 2 Si; H to 1 Si"}, "after": {"eV_against_the_top_on_the_structures_mesh": -0.6, "parting_C1–H2_Å": 2.71, "bonded": "C to 3 Si; H to 1 Si"}}, "at_the_top": {"bonds_to_the_slab_Å": {"C1–Si(l)": [1.82, 1.84], "H2–Si(s)": [1.6]}, "own_bonds_Å": {"C1–H3": 1.1}, "bader_charge_e": -1.96, "bader_charges_e": {"C1": -1.59, "H2": -0.45, "H3": 0.07}, "work_function_eV": {"the_layer_alone": 4.66, "with_it": 4.59}, "wavenumbers_cm-1": "749i 269 567 597 679 756 921 1380 3052", "structure_Å": "C1 0.00 0.00 1.99; H2 -1.27 1.02 1.40; H3 -0.27 0.09 3.05; Si(l) -0.39 -1.49 1.01; Si(l) 1.25 1.12 1.23; Si(s) -1.64 1.27 -0.14"}}, "run_times": ["a search for a fragment's layers with the learned potential PET-MAD (132 atoms): 6,828 s on 16 vCPUs (AMD EPYC).", "anneals by molecular dynamics, and relaxations with a learned potential, and not DFT (116 atoms): 104 s on one shared H100.", "relaxations with a learned potential, and not DFT (116 atoms): 1 s on one shared H100.", "rev-vdW-DF2 relaxation of a slab in our DFT code, 5 runs (116 atoms): 104 to 339 s each on 16 vCPUs (AMD EPYC, Intel Xeon).", "rev-vdW-DF2 single point on a slab in our DFT code, with a search for lower electronic states, 3 runs (116 to 119 atoms): 80 to 345 s each on 16 vCPUs (AMD EPYC, Intel Xeon).", "a search for a fragment's poses with the learned potential PET-MAD (119 atoms): 239 s on 16 vCPUs (Intel Xeon).", "a search for a step's saddles with the learned potential PET-MAD (119 atoms): 624 s on 16 vCPUs (AMD EPYC).", "rev-vdW-DF2 search for a saddle and its ends in our DFT code, with the learned potential PET-MAD choosing the steps (119 atoms): 1,096 s on 16 vCPUs (AMD EPYC).", "r²SCAN+rVV10 single point on a slab in our DFT code, with a search for lower electronic states, 2 runs (116 to 119 atoms): 133 to 230 s each on 16 vCPUs (AMD EPYC).", "optB88-vdW single point on a slab in our DFT code, with a search for lower electronic states, 2 runs (116 to 119 atoms): 46 to 92 s each on 16 vCPUs (AMD EPYC, Intel Xeon).", "RPBE single point on a slab in our DFT code, with a search for lower electronic states, 2 runs (116 to 119 atoms): 25 to 45 s each on 16 vCPUs (AMD EPYC).", "rev-vdW-DF2 force constants of an adsorbate by finite differences in our DFT code (119 atoms): 411 s on 16 vCPUs (AMD EPYC)."]}